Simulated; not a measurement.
{"material": "amorphous SiO₂/largely crystalline HfO₂ with an oxide layer of 75% Y and 25% Ga", "family": "dipole layers between amorphous silica and largely crystalline hafnia", "design": {"dopant": "Ga", "codopant": "Y", "share": 75}, "added_cations_1e14_per_cm2": {"Ga": 1.81, "Y": 5.44}, "method": "Learned potentials made this structure. NEP89 quenched the two films, and PET-MAD relaxed them, and then, with every mass set to 25 u, melted the middle of the stack at 5000 K, held it at 3200 K for 4.5 ps, cooled it to 1400 K in 9 ps and then to 100 K, and relaxed it. r²SCAN at 500 eV (PAW, Γ point, dipole correction) then relaxed it for up to 12 steps, towards 0.12 eV/Å. Atoms tagged 0 stayed where the potentials put them, and those tagged 2 moved as one body. The undoped stacks' and crystalline oxides' values were calculated beforehand in the DFT code, with the same PAW files. A threshold shift is the vacuum step of a blank, which is the same stack with a layer of HfO₂, less this stack's.", "check_against_measurements": "This method missed its check: for six elements, differences between mean shifts were 0.32 V off, where 0.25 was allowed and predicting no change gives 0.44. That supports a large change's direction, and not its size. The other quantities are unchecked. No measured shift was compared for Ga. Measured with Y alone, in other stacks: −0.14 V for 0.1 nm of its oxide, and −0.22 V for 0.7 nm (Zheng et al., IEEE Transactions on Electron Devices, 2022).", "limits": "There is no silicon channel, gate metal or fixed charge, and the layer was put at the interface by hand. The potentials have no explicit long-range electrostatics. PET-MAD's energies favour large dipoles more than r²SCAN's do, so it probably exaggerates differences between layers. The slab's free faces can set its gap. The melt's height is fixed by an assumed volume for each oxide, which the added thickness mostly repeats.", "note": "This is one small glass. Its step scatters from glass to glass by 0.6 to 1.2 V, depending on the layer, so only the mean of many is a prediction. A state's shares are as the DFT code divides it among the atoms, and another division would give other shares.", "zero_of_the_shifts": "The blank only adds HfO₂ to HfO₂, which should shift nothing, yet its vacuum step lies 0.26 ± 0.05 V from that of the stack with no layer, for an unknown cause. So the zero of these shifts is unsure by about that much, and those from the blank were mostly more negative than the measured ones. This layer's mean shift is negative from the blank and positive from the stack with no layer, so the calculation doesn't show which way it moves a threshold.", "threshold_shift_of_all_cells_V": {"mean": -0.229, "standard_error": 0.067, "cells": 128, "mean_from_the_stack_with_no_layer": 0.036}, "r2SCAN": {"vacuum_step_hafnia_less_silica_eV": -0.627, "slab_gap_eV": 3.958, "highest_filled_state_shares": {"O": 0.94, "Si": 0.0, "Hf": 0.04, "Y": 0.02, "Ga": 0.0}, "lowest_empty_state_shares": {"O": 0.4, "Si": 0.0, "Hf": 0.6, "Y": 0.0, "Ga": 0.0}, "threshold_shift_V": -0.107, "largest_force_left_eV_per_angstrom": 0.091, "dopants": {"Ga": {"effective_coordination_number": 3.93, "oxygen_bond_angstrom": 1.866, "share_of_its_oxygens_on_Si": 0.5, "share_of_its_oxygens_on_Hf": 0.75}, "Y": {"effective_coordination_number": 4.76, "oxygen_bond_angstrom": 2.247, "share_of_its_oxygens_on_Si": 0.52, "share_of_its_oxygens_on_Hf": 0.48}}, "Si_O_Si_bridges": 40, "oxygens_on_one_Si": 17, "O_O_bonds": 0}, "structure_from_the_learned_potentials": {"cell_angstrom": [10.5, 10.5, 29.0], "elements": "O O Si O O O O O O O Si O O O Si Si O O Si Si O O Si Si O O Si O Si Si O Si Si Si Si Si O Si Si O Si O Si O O O O O Si O O O O O O Si O O O O O O O Si O O Si O O O O O O Hf Hf Hf O O O Hf O O O O O Hf O O O Hf Hf Hf O O O Hf O O O O O Hf O O O O O O O Hf O O O O Hf O Hf O O Hf Hf O O O Hf O O O O O Hf O Hf Hf Hf Hf O Hf O O O Hf O Hf O Y Y Y O Ga O O O O Y Y Ga O O O O O O Y", "tags": "10100010110100101111011010000011100011111111101011110000100000100001011122112221211122111112122221211212212122121111121221112222222111121112222111111111111111111111", "positions_angstrom": [[8.75, 8.845, 10.16], [10.096, 2.97, 6.204], [1.314, 10.311, 11.553], [10.276, 7.886, 8.328], [8.275, 9.634, 7.684], [0.673, 5.413, 7.446], [5.792, 4.02, 11.028], [6.567, 9.819, 5.539], [1.057, 6.398, 9.939], [0.298, 0.933, 12.132], [7.968, 6.648, 6.553], [4.745, 4.057, 19.558], [10.433, 0.871, 7.749], [6.603, 4.826, 8.545], [3.467, 7.154, 18.858], [10.237, 1.318, 6.194], [2.848, 0.203, 12.202], [5.063, 2.103, 12.694], [9.218, 1.405, 12.26], [1.593, 5.056, 10.734], [8.426, 7.992, 5.698], [2.682, 4.401, 9.714], [5.551, 3.699, 12.638], [3.906, 7.888, 8.103], [1.891, 5.516, 12.229], [9.047, 0.356, 5.57], [1.273, 0.52, 8.58], [5.052, 3.951, 6.724], [8.095, 9.594, 6.071], [8.754, 8.41, 8.636], [2.927, 2.015, 14.134], [5.209, 7.93, 10.939], [3.037, 2.81, 9.7], [2.573, 0.771, 6.04], [4.541, 2.48, 7.175], [5.128, 10.182, 6.204], [4.479, 7.804, 12.352], [9.747, 5.36, 15.417], [7.88, 9.137, 11.511], [6.322, 9.128, 11.071], [6.651, 5.089, 10.158], [3.018, 2.535, 11.299], [3.464, 1.722, 12.628], [0.242, 4.156, 10.917], [9.637, 6.807, 16.24], [2.347, 10.496, 7.476], [9.07, 2.083, 13.721], [4.578, 6.407, 7.954], [9.353, 3.735, 10.22], [8.242, 4.908, 10.529], [5.37, 9.324, 18.092], [8.899, 2.365, 10.959], [7.896, 7.128, 8.122], [5.435, 1.147, 6.886], [3.135, 2.264, 6.378], [9.962, 4.317, 7.167], [8.288, 0.086, 12.088], [4.354, 2.448, 8.781], [2.32, 7.533, 7.865], [6.473, 6.124, 6.196], [8.878, 5.3, 6.443], [1.109, 0.936, 5.359], [4.234, 8.276, 9.662], [0.96, 6.769, 8.34], [9.624, 3.639, 8.613], [4.681, 8.892, 7.09], [5.628, 5.337, 7.347], [1.797, 1.985, 9.085], [3.78, 10.468, 5.28], [1.311, 7.14, 14.16], [7.621, 5.658, 18.011], [1.206, 10.155, 9.929], [5.842, 5.613, 21.709], [7.097, 2.111, 23.29], [8.75, 3.904, 18.339], [6.153, 2.15, 19.477], [8.565, 5.615, 21.896], [5.843, 2.112, 21.708], [5.805, 0.362, 23.665], [5.004, 8.195, 16.376], [5.803, 7.368, 23.665], [2.099, 7.296, 19.998], [7.26, 3.918, 19.787], [6.987, 4.064, 13.358], [0.55, 3.864, 23.657], [9.681, 7.363, 22.183], [3.434, 7.356, 15.426], [10.011, 7.354, 20.069], [8.731, 4.112, 15.972], [6.483, 9.247, 19.688], [0.88, 2.005, 19.602], [7.099, 9.11, 23.29], [10.052, 0.288, 19.919], [3.317, 2.114, 21.904], [5.845, 9.108, 21.707], [9.68, 3.863, 22.182], [0.551, 0.363, 23.658], [2.08, 0.287, 19.498], [8.567, 9.112, 21.896], [10.245, 2.266, 18.022], [8.017, 9.132, 18.195], [4.429, 7.366, 22.195], [6.23, 2.266, 15.341], [8.246, 7.361, 23.713], [2.992, 3.863, 23.717], [4.592, 7.291, 20.103], [5.804, 3.866, 23.665], [7.302, 7.367, 19.85], [8.244, 3.863, 23.709], [1.842, 9.112, 23.29], [2.053, 3.622, 19.325], [0.55, 7.363, 23.658], [7.346, 0.532, 19.829], [10.03, 3.782, 20.098], [6.162, 5.738, 19.456], [6.407, 7.551, 15.234], [3.724, 0.113, 18.21], [0.593, 5.607, 21.701], [3.668, 3.811, 16.355], [1.843, 5.611, 23.289], [7.098, 5.613, 23.29], [1.526, 9.76, 15.09], [4.745, 0.396, 20.057], [4.896, 1.813, 17.887], [9.68, 0.364, 22.184], [3.315, 9.116, 21.904], [2.991, 0.364, 23.72], [3.316, 5.615, 21.903], [0.59, 2.111, 21.702], [8.246, 0.362, 23.712], [4.431, 0.364, 22.196], [2.516, 1.281, 17.016], [8.858, 0.521, 18.126], [1.022, 9.006, 19.658], [8.918, 7.296, 18.297], [4.431, 3.866, 22.193], [9.139, 5.768, 13.93], [4.393, 1.892, 15.844], [4.523, 4.703, 13.345], [0.592, 9.108, 21.702], [8.563, 2.112, 21.896], [1.844, 2.113, 23.289], [2.989, 7.363, 23.718], [1.004, 5.459, 19.653], [0.741, 4.736, 15.356], [2.71, 5.263, 14.496], [0.007, 6.931, 12.549], [7.012, 6.445, 13.588], [0.084, 8.676, 17.977], [7.77, 2.994, 14.728], [2.897, 8.55, 18.059], [10.192, 5.47, 18.237], [7.649, 2.183, 17.978], [2.616, 5.815, 18.271], [2.854, 8.718, 13.646], [1.189, 7.978, 16.224], [3.477, 4.093, 18.147], [9.557, 0.358, 16.339], [6.145, 6.56, 10.677], [1.104, 8.847, 12.142], [8.289, 7.923, 12.502], [4.878, 6.677, 17.877], [4.405, 10.202, 15.93], [0.837, 1.214, 15.622]]}, "structure_after_r2SCAN": {"cell_angstrom": [10.5, 10.5, 29.0], "elements": "O O Si O O O O O O O Si O O O Si Si O O Si Si O O Si Si O O Si O Si Si O Si Si Si Si Si O Si Si O Si O Si O O O O O Si O O O O O O Si O O O O O O O Si O O Si O O O O O O Hf Hf Hf O O O Hf O O O O O Hf O O O Hf Hf Hf O O O Hf O O O O O Hf O O O O O O O Hf O O O O Hf O Hf O O Hf Hf O O O Hf O O O O O Hf O Hf Hf Hf Hf O Hf O O O Hf O Hf O Y Y Y O Ga O O O O Y Y Ga O O O O O O Y", "tags": "10100010110100101111011010000011100011111111101011110000100000100001011122112221211122111112122221211212212122121111121221112222222111121112222111111111111111111111", "positions_angstrom": [[8.783, 8.842, 10.149], [10.096, 2.97, 6.204], [1.37, 10.176, 11.435], [10.276, 7.886, 8.328], [8.275, 9.634, 7.684], [0.673, 5.413, 7.446], [5.811, 3.889, 10.909], [6.567, 9.819, 5.539], [1.054, 6.374, 9.929], [0.38, 0.816, 12.001], [7.968, 6.648, 6.553], [4.815, 3.699, 19.231], [10.433, 0.871, 7.749], [6.603, 4.826, 8.545], [3.517, 6.807, 18.516], [10.237, 1.318, 6.194], [2.923, 0.089, 11.955], [5.106, 1.898, 12.487], [9.32, 1.293, 12.178], [1.637, 5.012, 10.662], [8.426, 7.992, 5.698], [2.671, 4.378, 9.586], [5.628, 3.479, 12.503], [3.906, 7.888, 8.103], [2.057, 5.428, 12.12], [9.047, 0.356, 5.57], [1.273, 0.52, 8.58], [5.052, 3.951, 6.724], [8.095, 9.594, 6.071], [8.754, 8.41, 8.636], [2.962, 1.797, 13.955], [5.247, 7.866, 10.925], [3.034, 2.801, 9.666], [2.573, 0.771, 6.04], [4.541, 2.48, 7.175], [5.128, 10.182, 6.204], [4.508, 7.699, 12.312], [9.834, 5.093, 15.145], [7.921, 9.062, 11.515], [6.366, 9.049, 11.066], [6.672, 5.018, 10.143], [3.015, 2.554, 11.26], [3.499, 1.581, 12.456], [0.267, 4.152, 10.901], [9.692, 6.532, 15.966], [2.347, 10.496, 7.476], [9.261, 1.936, 13.652], [4.578, 6.407, 7.954], [9.382, 3.692, 10.222], [8.257, 4.849, 10.54], [5.378, 9.01, 17.743], [8.974, 2.285, 10.91], [7.896, 7.128, 8.122], [5.435, 1.147, 6.886], [3.135, 2.264, 6.378], [9.962, 4.317, 7.167], [8.33, 0.014, 12.078], [4.354, 2.448, 8.781], [2.32, 7.533, 7.865], [6.473, 6.124, 6.196], [8.878, 5.3, 6.443], [1.109, 0.936, 5.359], [4.278, 8.25, 9.654], [0.96, 6.769, 8.34], [9.624, 3.639, 8.613], [4.681, 8.892, 7.09], [5.628, 5.337, 7.347], [1.782, 1.964, 9.104], [3.78, 10.468, 5.28], [1.326, 6.995, 13.982], [7.673, 5.299, 17.678], [1.208, 10.038, 9.826], [5.929, 5.237, 21.348], [7.184, 1.735, 22.929], [8.827, 3.55, 18.003], [6.264, 1.782, 19.138], [8.652, 5.239, 21.534], [5.93, 1.735, 21.347], [5.892, -0.014, 23.304], [5.076, 7.903, 16.055], [5.89, 6.992, 23.304], [2.168, 6.923, 19.67], [7.33, 3.562, 19.441], [7.103, 3.767, 13.15], [0.637, 3.487, 23.296], [9.769, 6.987, 21.822], [3.449, 7.13, 15.193], [10.094, 6.972, 19.711], [8.826, 3.854, 15.731], [6.519, 8.881, 19.326], [0.958, 1.647, 19.237], [7.186, 8.734, 22.929], [10.128, -0.047, 19.584], [3.405, 1.738, 21.544], [5.933, 8.732, 21.346], [9.767, 3.487, 21.821], [0.638, -0.014, 23.296], [2.158, -0.064, 19.232], [8.654, 8.736, 21.536], [10.371, 1.878, 17.605], [8.0, 8.753, 17.81], [4.516, 6.99, 21.834], [6.285, 1.988, 15.078], [8.334, 6.985, 23.352], [3.079, 3.487, 23.356], [4.66, 6.932, 19.745], [5.891, 3.489, 23.304], [7.358, 7.005, 19.508], [8.332, 3.487, 23.348], [1.929, 8.736, 22.929], [2.126, 3.277, 19.019], [0.637, 6.987, 23.296], [7.419, 0.142, 19.477], [10.105, 3.386, 19.722], [6.225, 5.375, 19.113], [6.495, 7.205, 14.986], [3.753, -0.203, 17.926], [0.68, 5.231, 21.34], [3.769, 3.509, 16.067], [1.93, 5.235, 22.928], [7.186, 5.237, 22.929], [1.535, 9.616, 14.931], [4.827, 0.026, 19.718], [5.003, 1.436, 17.566], [9.768, -0.012, 21.823], [3.402, 8.74, 21.543], [3.078, -0.012, 23.358], [3.403, 5.239, 21.542], [0.677, 1.735, 21.342], [8.334, -0.014, 23.351], [4.518, -0.012, 21.835], [2.585, 1.036, 16.798], [8.929, 0.099, 17.785], [1.111, 8.654, 19.336], [8.95, 6.946, 17.978], [4.519, 3.49, 21.832], [9.223, 5.506, 13.664], [4.446, 1.595, 15.569], [4.669, 4.515, 13.248], [0.679, 8.732, 21.341], [8.65, 1.736, 21.535], [1.931, 1.737, 22.928], [3.077, 6.987, 23.357], [1.065, 5.111, 19.298], [0.825, 4.474, 15.075], [2.796, 5.1, 14.304], [0.045, 6.826, 12.388], [7.095, 6.16, 13.334], [0.052, 8.459, 17.706], [7.835, 2.732, 14.556], [2.898, 8.235, 17.782], [10.254, 5.116, 17.888], [7.762, 1.812, 17.652], [2.68, 5.464, 17.925], [2.92, 8.644, 13.559], [1.183, 7.799, 15.976], [3.533, 3.74, 17.846], [9.535, 0.013, 15.974], [6.181, 6.476, 10.704], [1.167, 8.728, 12.034], [8.356, 7.806, 12.431], [4.919, 6.368, 17.519], [4.414, 9.873, 15.502], [0.778, 1.07, 15.443]]}, "run_times": ["melt and quench of 2 cells with the learned potential PET-MAD, 64 runs (164 atoms): 2,831 to 5,038 s each on 4 vCPUs (AMD EPYC, Intel Xeon).", "r²SCAN relaxation, 128 runs (164 atoms): 103 to 878 s each on 16 vCPUs (AMD EPYC, Intel Xeon).", "HSE06 single point, 4 runs (164 atoms): 434 to 702 s each on 16 vCPUs (AMD EPYC, Intel Xeon)."]}